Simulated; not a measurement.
{"formula": "CoAu2F8", "space_group": "C2/m", "property": "electric field gradients and quadrupole couplings", "method": {"name": "r²SCAN+U+rVV10 (U = 2.3 eV on Co)", "program": "dft", "known_error": "These runs use the DFT code's usual PAW data, as the ground state did."}, "notes": ["The gradients are for atoms at rest. Vzz is the tensor's principal value of largest size. A coupling is the size of eQVzz/h, for the isotope's tabulated quadrupole moment Q (Stone, IAEA, INDC(NDS)-0833, 2021). A site's number counts its element's sites in the structure's order.", "Spin–orbit coupling is left out, which can move the gradients at and beside Au. In our tests it moved some heavy elements' by next to nothing, and Bi's in Bi₂Se₃ by over half.", "The gradients are those of the magnetic state, whose order, uneven filling of the orbitals or slight distortion can give a site a gradient or an asymmetry that the structure's symmetry forbids. Where it makes a site's atoms differ, the largest is given. An NQR line leaves out the hyperfine field of that order, which would split it.", "The remaining notes are on the crystal's structure and ground state.", "r²SCAN+U+rVV10 can choose the wrong magnetic order, or give one to a crystal that really has none."], "caution": "Some of these results are doubtful; see the notes after them.", "values": {"sites": {"Co": {"Vzz_1e21_V_per_m2": 4.22, "asymmetry": 0.25, "isotope": "59Co", "quadrupole_coupling_size_MHz": 42.8, "highest_NQR_line_MHz": 9.12}, "Au": {"Vzz_1e21_V_per_m2": -25.5, "asymmetry": 0.3, "Vzz_axis": "at 88° to its shortest bond (to F)", "isotope": "197Au", "quadrupole_coupling_size_MHz": 337, "highest_NQR_line_MHz": 171}, "F1": {"Vzz_1e21_V_per_m2": 8.38, "asymmetry": 0.05}, "F2": {"Vzz_1e21_V_per_m2": 29.2, "asymmetry": 0.05}, "F3": {"Vzz_1e21_V_per_m2": 21.1, "asymmetry": 0.33}}}, "structure": {"cell": {"a": 10.289, "b": 6.798, "c": 4.195, "beta": 105.75}, "sites": [["Co", "2a", 0, 0, 0], ["Au", "4i", 0.3633, 0, 0.7558], ["F", "4i", 0.1079, 0, 0.7382], ["F", "4i", 0.3676, 0, 0.2625], ["F", "8j", 0.1296, 0.2111, 0.2492]], "relaxed_in": "r²SCAN+U+rVV10 (U = 2.3 eV on Co)", "starting_structure": "a calculated one from the Alexandria database"}, "ground_state": {"method": "r²SCAN+U+rVV10", "program": "dft", "energy_above_hull_meV_per_atom": 131, "magnetic_order": "ferromagnetic", "kind_of_order_is_decided_in_this_method": false}, "notes_on_the_results": {"notes": ["By Löwdin's projections in the DFT code, Au's d orbitals hold 9.01 electrons, and dxy + dx²−y² − (dxz + dyz)/2 − dz² is −0.70, with z along the axis of Vzz. These counts move charge from anions to cations, so they compare only between sites with like neighbours, and to about 0.03 electron. A positive imbalance makes Vzz more positive, but uneven p orbitals, which aren't counted, often outweigh it.", "The gradient at Au is less sure than the known error says. Those of linear gold(I) were 11 to 38% too small, and those of square-planar gold(III) up to 1.9 mm/s off, most of all where the measured one is near zero.", "At Co, F1, F2 and F3, a coarser mesh of k-points may change the gradient by up to a quarter, or by 0.04 × 10²¹ V/m² where it is small.", "The remaining notes are on the crystal's structure and ground state.", "The crystal lies 131 meV per atom above another structure of this formula, one built by analogy with a form of NiAu₂F₈, in space group P2_1/c.", "The magnetic order is undecided, since the lowest states are too close to rank with confidence.", "The electrons with a U may settle in several states, and this is the lowest that a search found in this cell.", "The crystal comes out as a metal with its U, which suits insulators: a U favours moments, and an order of charges or orbitals that would open a gap can be missed."]}, "run_times": {"this_property": ["r²SCAN+U+rVV10 single point with electric field gradients (11 atoms, 1,440 k-points, spin-polarised): 55 s on 16 vCPUs (Intel Xeon).", "r²SCAN+U+rVV10 single point with electric field gradients on a coarser k-mesh as a check (11 atoms, 600 k-points, spin-polarised): 1.7 min on 4 vCPUs (Intel Xeon).", "r²SCAN+U+rVV10 single point (11 atoms, 640 k-points, spin-polarised): 44 s on 16 vCPUs (AMD EPYC).", "Together these used 33 vCPU-minutes."]}}